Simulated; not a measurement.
{"formula": "AcSI", "space_group": "R-3m", "property": "lattice thermal conductivity", "of": {"temperature_K": 300}, "method": {"name": "the phonons' Boltzmann equation with three-phonon, four-phonon and isotope scattering, and wave-like tunnelling between branches, on forces from r²SCAN+rVV10", "program": "Our DFT code, phono3py 4.13 and FourPhonon 1.3, with our own scripts for the force constants", "known_error": "In our test of r²SCAN+rVV10 near 300 K on 14 crystals of layers or chains, and none of molecules, it was typically a factor of 1.4 from the measured value, and mostly too high."}, "notes": ["The crystal is taken as perfectly ordered, and any mixing of its elements on one kind of site, as in a solid solution, would usually lower the conductivity, and greatly if their masses differ widely.", "The conductivity is a mean over directions, for the perfect lattice as it is at 0 K, whether or not that survives to this temperature.", "The force constants were fitted to the forces in 124 randomly displaced supercells, with Born charges found by perturbation theory in our DFT code with r²SCAN.", "Across weak bonds the value is the least sure: in three layered crystals, other random supercells moved it by 11 to 24%, and the ratio of the best direction to the worst by up to 37%.", "The strongest bonds set the cubic forces' share, which says little of a loosely held atom.", "The carriers' medians are weighted by the heat that each mode carries, and that of the free path needn't be the product of the other two. These medians follow whichever modes still carry the heat, so more scattering can raise them.", "The carriers' speed along a direction is only its part that way, and the figures that name no direction are of the mean.", "Branches are counted from the lowest at each wavevector.", "The phonons' mesh has 2,025 wavevectors, and a listed mode's share of the heat is that of all its equivalent wavevectors together. The modes nearest Γ also stand for the longer waves that the mesh misses, so their shares, and those of the lowest frequencies, depend on the mesh.", "Tunnelling between branches is in the conductivity, and is left out of the shares of the heat and of the medians.", "The grains' walls are taken to scatter every phonon. The values by axis within one grain include tunnelling.", "Ac is taken as one isotope, and the defects that radioactive decay leaves in a real crystal, which lower its conductivity, are left out.", "Wavevectors q are in the reciprocal axes of the conventional cell.", "The vibrations are calculated without spin–orbit coupling, which can shift them with such heavy atoms.", "The remaining notes are on the crystal's structure and ground state.", "The gap in r²SCAN+rVV10 is typically 20 to 30% too narrow, by our tests."], "caution": "Some of these results are doubtful; see the notes after them.", "structure": {"cell": {"a": 4.888, "c": 33.155}, "sites": [["Ac", "6c", 0, 0, 0.1098], ["S", "6c", 0, 0, 0.1995], ["I", "6c", 0, 0, 0.3821]], "relaxed_in": "r²SCAN+rVV10", "starting_structure": "a guess, made by putting other elements into another crystal's structure, and relaxing or resizing it with learned potentials"}, "values": {"conductivity_W_per_m_K": 2.9, "conductivity_by_axis_W_per_m_K": {"a": 3.9, "b": 3.9, "c": 0.75}, "isotopically_pure_conductivity_W_per_m_K": 2.9, "conductivity_in_100_nm_grains_W_per_m_K": 2.0, "conductivity_by_axis_within_one_100_nm_grain_W_per_m_K": {"a": 2.8, "b": 2.8, "c": 0.47}, "frequency_below_which_heat_is_carried_in_100_nm_grains_cm-1": {"50%": 42, "90%": 95}, "percent_of_heat_by_the_lowest_three_branches_in_100_nm_grains": 69, "lattice_thermal_diffusivity_mm2_per_s": 2.7, "isochoric_heat_capacity_MJ_per_m3_K": 1.04, "heat_carriers": {"median_free_path_nm": 31, "median_speed_km_per_s": 1.4, "median_lifetime_ps": 21, "percent_of_heat_capacity_that_carries_half_the_heat": 4.0}, "heat_carriers_along_the_best_direction": {"median_speed_km_per_s": 1.2, "median_lifetime_ps": 21, "percent_of_heat_capacity_that_carries_half_the_heat": 2.6}, "heat_carriers_along_the_worst_direction": {"median_speed_km_per_s": 0.7, "median_lifetime_ps": 46, "percent_of_heat_capacity_that_carries_half_the_heat": 0.42}, "frequency_below_which_heat_is_carried_cm-1": {"50%": 37, "90%": 80}, "percent_of_heat_by_frequency_cm-1": {"0 to 20": 24, "20 to 40": 33, "40 to 60": 27, "60 to 80": 6, "80 to 100": 3, "100 to 120": 3, "over 120": 4}, "percent_of_heat_by_branch": {"1": 23, "2": 27, "3": 27, "4": 4, "5": 5, "6": 3, "7 to 18": 11}, "modes_that_carry_the_most_heat": [{"branch": 3, "at": "q = (1/15, 0, 0)", "equivalent_wavevectors": 6, "frequency_cm-1": 16, "speed_km_per_s": 3.0, "lifetime_ps": 82, "percent_of_heat": 3.0}, {"branch": 3, "at": "q = (0, 1/15, 1/3)", "equivalent_wavevectors": 6, "frequency_cm-1": 16, "speed_km_per_s": 2.8, "lifetime_ps": 100, "percent_of_heat": 2.6}, {"branch": 2, "at": "q = (1/15, 0, 0)", "equivalent_wavevectors": 6, "frequency_cm-1": 8, "speed_km_per_s": 1.5, "lifetime_ps": 130, "percent_of_heat": 1.3}, {"branch": 3, "at": "q = (1/15, 0, 1/3)", "equivalent_wavevectors": 6, "frequency_cm-1": 17, "speed_km_per_s": 2.8, "lifetime_ps": 46, "percent_of_heat": 1.2}, {"branch": 3, "at": "q = (0, 0, 1/3)", "equivalent_wavevectors": 2, "frequency_cm-1": 7, "speed_km_per_s": 1.9, "lifetime_ps": 390, "percent_of_heat": 1.2}, {"branch": 2, "at": "q = (1/15, 0, 1/3)", "equivalent_wavevectors": 6, "frequency_cm-1": 8, "speed_km_per_s": 1.4, "lifetime_ps": 190, "percent_of_heat": 1.2}, {"branch": 3, "at": "q = (1/15, 1/15, 1/3)", "equivalent_wavevectors": 12, "frequency_cm-1": 27, "speed_km_per_s": 2.7, "lifetime_ps": 31, "percent_of_heat": 1.2}, {"branch": 1, "at": "q = (1/15, 0, 1/3)", "equivalent_wavevectors": 6, "frequency_cm-1": 8, "speed_km_per_s": 1.2, "lifetime_ps": 180, "percent_of_heat": 0.9}], "heat_capacity_weighted_anharmonic_linewidth_percent_of_frequency": 1.1, "cubic_forces_at_classical_thermal_displacements_percent_of_harmonic": 19, "four_phonon_percent_of_heat_carrying_phonons_scattering": 10, "tunnelling_percent_of_conductivity": 1}, "ground_state": {"method": "r²SCAN+rVV10", "program": "our DFT code", "energy_above_hull_meV_per_atom": 20, "magnetic_order": "none"}, "repeats": [{"of": "the phonons' Boltzmann equation", "report": ["Lattice thermal conductivity at 300 K: 2.86 W/(m K), as a mean over directions. phono3py solved the phonons' Boltzmann equation with three-phonon and isotope scattering, and FourPhonon's rates of four-phonon scattering. The force constants were fitted to the forces of VASP's r²SCAN+rVV10 in 124 randomly displaced supercells, with Born charges found by perturbation theory in our DFT code with r²SCAN. VASP repeated the displaced supercells, on our DFT code's structure, and its restoring forces differ by 0.2%. The whole fit was made again, to its forces alone.", "It is 3.91 in the plane of a and b, and 0.77 along c. Across weak bonds the value is the least sure: in three layered crystals, other random supercells moved it by 11 to 24%, and the ratio of the best direction to the worst by up to 37%.", "The heat capacity is 1.04 MJ/(m³ K). In displacements as large as classical thermal motion's, the cubic forces are 19% of the harmonic ones. The strongest bonds set that figure, which says little of a loosely held atom. Over all the modes, most of which carry little heat, the phonons' widths are on average 1.1% of their frequencies. Four-phonon collisions make 10% of the scattering of those that carry the heat.", "Half of the heat is carried by phonons below 37 cm⁻¹, and nine tenths below 80, in a spectrum that reaches 279 and whose widest gap runs from 125 to 198. Half is carried by free paths of over 31 nm, in modes that hold 4.0% of the heat capacity. Half is carried by phonons that are faster than 1.4 km/s, and half by those that live longer than 21 ps. These medians follow whichever modes still carry the heat, so more scattering can raise them. Those figures are of the mean over directions. In the worst one, half of the heat is carried by modes that hold 0.43% of the heat capacity, and the carriers' velocities have a median component that way of 0.70 km/s, and their lifetimes a median of 46 ps. In the best, those are 2.6%, 1.2 km/s and 21 ps.", "It would be 14% higher without four-phonon scattering, the same with one isotope of each element, and 4% lower by relaxation times, which treat every collision as resisting the flow. Tunnelling between modes gives 1% of it, or 0.04 W/(m K), which is left out of the shares of the heat above. Our own correction for the longest sound waves, which phono3py's mesh samples poorly, gives 6% of it. In grains of 100 nm, whose walls scatter every phonon, it is 2.00 W/(m K), or 70% as much.", "Any Born charges are our DFT code's, and the same programs solved the Boltzmann equation for both."], "run_times": {"this_calculation": ["phono3py and FourPhonon, phonon Boltzmann transport with three-phonon scattering and randomly sampled four-phonon processes, after a fit of force constants to given forces (6 atoms, 2,025 three-phonon q-points): 3.0 min on 16 vCPUs (AMD EPYC)."]}}], "notes_on_the_results": {"notes": ["The conductivity would be 15% higher without four-phonon scattering, and 4% lower in the relaxation-time approximation.", "Our own correction for the longest sound waves, which phono3py's mesh samples poorly, gives 6% of the conductivity.", "By the fitted force constants, the lowest optical mode at Γ is 43 cm⁻¹, moving the atoms mostly perpendicular to c, with 49% of its kinetic energy on Ac and 47% on I; and the lowest mode of the waves that double the cell, at q = (0, 0, 3/2), is 13 cm⁻¹, moving the atoms mostly perpendicular to c, with 62% of its kinetic energy on Ac and 29% on I. Under 40 cm⁻¹ the fit can be off by tens of cm⁻¹, and can hide a weak instability. A mode can be low because its atoms are heavy, so these shares needn't show which atom is held most loosely.", "A separate calculation of its harmonic spectrum, by frozen waves, found no imaginary mode at its own wavevectors.", "The remaining notes are on the crystal's structure and ground state.", "The crystal lies 20 meV per atom above another structure of this formula, one built by analogy with a form of LaSI, in space group Pbca."]}, "run_times": {"this_property": ["Our DFT code, r²SCAN+rVV10 single point, 110 runs: from 83 s (18 atoms, 3 k-points) to 11 min (30 atoms, 4 k-points) on 4 vCPUs (Intel Xeon), summing to 8.8 h.", "Our DFT code, r²SCAN+rVV10 single point, 18 runs (30 atoms): from 34 s (6 k-points) to 2.7 min (2×2×2 k-mesh) on 16 vCPUs, summing to 26 min.", "Our DFT code, r²SCAN DFPT permittivity and Born charges with their ground state (6 atoms, 49 k-points, 64-point k-mesh for the field's response in a reduced basis, 480-point k-mesh for the sum of the electric susceptibility): 8.1 min on 4 vCPUs (Intel Xeon).", "phono3py and FourPhonon, phonon Boltzmann transport with three-phonon scattering and randomly sampled four-phonon processes, after a fit of force constants to given forces (6 atoms, 2,025 three-phonon q-points): 1.8 min on 16 vCPUs (AMD EPYC)."]}}